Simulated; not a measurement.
{"formula": "Ba2CuO3", "space_group": "Immm", "property": "phonon spectrum", "method": {"name": "harmonic phonons by finite displacements in r²SCAN", "program": "Our DFT code for the forces and phonopy 4.13 for the interpolation, with our own scripts for the force constants and sums", "known_error": "In our tests of r²SCAN on magnetic insulators, mostly with a U, the highest optical frequency at Γ, without any longitudinal shift, was typically 1% from the measured one and at worst 35% (17 crystals), and the entropy, which lacks the spins' part, up to 22% too low (4)."}, "notes": ["The force constants are from frozen waves at 9 distinct wavevectors, on a superlattice that is at least 11 Å across.", "Its magnetic state has less symmetry than its space group, as has any distortion that comes with it, which can split modes, and where it makes two kinds of one named point, the softer is listed.", "The LO–TO splitting is from Born charges and ε∞ found by perturbation theory in our DFT code with PBEsol+U, on the crystal as relaxed in PBEsol+U, with a U of 7 eV on Cu, so the longitudinal modes and the highest frequency are less sure than the rest.", "The optical frequencies at Γ are without the shift of the longitudinal modes.", "The sums over the modes are given whether or not the crystal survives to each temperature, and leave out anharmonicity, thermal expansion and the spins' part.", "An instability between the calculated wavevectors could be missed, as could a weak one to a uniform strain.", "The Debye temperature is that of a Debye spectrum with the same mean frequency, and can lie far from the usual one, which rests on the sound waves.", "The dispersion's lines are in the reciprocal axes of the conventional cell, and run from Γ up to the wave that doubles the primitive cell. A point with * is interpolated, which is least sure for the lowest branches, and can make a real mode imaginary. At ζ = 0 the longitudinal modes have their shift for that direction. The moments make some equivalent directions unlike. Each line is only one of those, and its indices don't say which.", "Wavevectors q are in the reciprocal axes of the conventional cell.", "The remaining notes are on the crystal's structure and ground state.", "r²SCAN can choose the wrong magnetic order, or give one to a crystal that really has none."], "caution": "The crystal's structure or ground state is in some doubt; see the notes after the results.", "structure": {"cell": {"a": 3.802, "b": 4.105, "c": 13.091}, "sites": [["Ba", "4i", 0, 0, 0.3544], ["Cu", "2a", 0, 0, 0], ["O", "2d", 0.5, 0, 0.5], ["O", "4i", 0, 0, 0.1469]], "relaxed_in": "r²SCAN", "starting_structure": "a calculated one from the Materials Project"}, "values": {"has_imaginary_modes": false, "highest_frequency_cm-1": 536, "optical_frequencies_at_gamma_cm-1": [90, 90, 136, 143, 151, 162, 164, 210, 280, 281, 307, 386, 388, 450, 453], "highest_longitudinal_frequency_at_gamma_cm-1": 536, "frequencies_at_zone_boundary_cm-1": {"q = (0, 0, 1)": [48, 56, 66, 68, 103, 129, 134, 146, 162, 180, 219, 280, 281, 305, 376, 389, 496, 524], "q = (0, 1/2, 1/2)": [70, 83, 83, 99, 124, 144, 144, 198, 210, 211, 224, 235, 253, 271, 389, 419, 465, 475], "q = (1/2, 0, 1/2)": [79, 82, 91, 96, 106, 132, 161, 164, 173, 265, 293, 308, 314, 353, 374, 400, 444, 475], "q = (1/2, 1/2, 0)": [89, 98, 104, 115, 128, 132, 142, 187, 200, 203, 220, 229, 262, 296, 321, 368, 435, 456]}, "dispersion_cm-1": {"(ζ, 0, 0)": {"ζ = 0": [0, 0, 0, 90, 90, 143, 151, 162, 164, 180, 225, 280, 281, 386, 388, 415, 450, 453], "ζ = 1/4*": [38, 53, 84, 95, 103, 134, 139, 167, 183, 240, 255, 282, 297, 374, 392, 395, 453, 464], "ζ = 1/2*": [79, 82, 92, 98, 112, 132, 147, 170, 175, 265, 293, 307, 314, 354, 370, 400, 455, 467], "ζ = 3/4*": [69, 71, 77, 82, 131, 139, 142, 156, 161, 257, 257, 286, 292, 328, 371, 396, 457, 511], "ζ = 1": [48, 56, 66, 68, 103, 129, 134, 146, 162, 180, 219, 280, 281, 305, 376, 389, 496, 524]}, "(0, ζ, 0)": {"ζ = 0": [0, 0, 0, 90, 90, 136, 151, 155, 162, 164, 210, 281, 307, 345, 386, 396, 450, 453], "ζ = 1/4*": [45, 64, 87, 92, 101, 122, 142, 178, 187, 188, 213, 263, 303, 308, 365, 410, 461, 463], "ζ = 1/2*": [70, 82, 84, 103, 123, 143, 144, 199, 211, 211, 224, 234, 251, 272, 389, 426, 451, 483], "ζ = 3/4*": [67, 68, 73, 85, 122, 136, 139, 169, 172, 188, 221, 269, 280, 297, 376, 401, 464, 492], "ζ = 1": [48, 56, 66, 68, 103, 129, 134, 146, 162, 180, 219, 280, 281, 305, 376, 389, 496, 524]}, "(0, 0, ζ)": {"ζ = 0": [0, 0, 0, 90, 90, 136, 143, 151, 164, 209, 210, 280, 281, 307, 388, 393, 450, 536], "ζ = 1/4*": [13, 17, 32, 88, 88, 136, 143, 149, 163, 205, 212, 280, 281, 307, 388, 389, 458, 535], "ζ = 1/2*": [27, 33, 62, 81, 82, 135, 143, 144, 162, 197, 215, 280, 281, 306, 382, 388, 474, 532], "ζ = 3/4*": [40, 47, 72, 74, 89, 135, 136, 145, 162, 186, 218, 280, 281, 305, 378, 388, 489, 527], "ζ = 1": [48, 56, 66, 68, 103, 129, 134, 146, 162, 180, 219, 280, 281, 305, 376, 389, 496, 524]}}, "density_of_states": {"bin_width_cm-1": 40, "percent_of_modes": [1, 6, 18, 15, 11, 8, 9, 8, 3, 9, 3, 8, 2, 0]}, "mean_frequency_cm-1": 227, "mean_frequency_by_element_cm-1": {"Ba": 108, "Cu": 206, "O": 314}, "debye_temperature_of_the_mean_frequency_K": 436, "widest_gap_cm-1": 0, "zero_point_energy_meV_per_atom": 42.3, "vibrational_free_energy_meV_per_atom": {"50 K": 42, "100 K": 39, "200 K": 24, "298 K": -1, "600 K": -118, "1000 K": -332}, "vibrational_entropy_J_per_K_mol_atoms": {"50 K": 2.7, "100 K": 8.9, "200 K": 20.1, "298 K": 28.5, "600 K": 44.8, "1000 K": 57.3}, "isochoric_heat_capacity_J_per_K_mol_atoms": {"50 K": 5.6, "100 K": 12.6, "200 K": 19.5, "298 K": 22.1, "600 K": 24.2, "1000 K": 24.7}, "isochoric_specific_heat_at_298_K_J_per_g_K": 0.343, "mean_on_site_force_constant_N_per_m": {"Ba": 108, "Cu": 199, "O": 103}, "rms_displacement_along_one_axis_at_298_K_Å": {"Ba": 0.083, "Cu": 0.079, "O": 0.097}, "rms_displacement_along_one_axis_at_0_K_Å": {"Ba": 0.036, "Cu": 0.04, "O": 0.063}, "rms_displacement_by_axis_at_298_K_Å": {"Ba": {"a": 0.083, "b": 0.085, "c": 0.082}, "Cu": {"a": 0.086, "b": 0.076, "c": 0.075}, "O": {"a": 0.108, "b": 0.093, "c": 0.088}}}, "ground_state": {"method": "r²SCAN", "program": "our DFT code", "energy_above_hull_meV_per_atom": 0, "magnetic_order": "antiferromagnetic"}, "notes_on_the_results": {"notes": ["The zone's boundary is listed only where a wave doubles the cell. The softest mode there has 65% of its kinetic energy on Ba, 21% on Cu and 14% on O, and moves the atoms mostly along a.", "The spectrum has no gap wider than 6 cm⁻¹.", "The forces are those of its calculated antiferromagnetic order at 0 K.", "The remaining notes are on the crystal's structure and ground state.", "An estimate puts this formula's other structure higher. It rests on a stored DFT result in VASP's r²SCAN, shifted by a fit to the scale of our DFT code's r²SCAN. Only the shift depends on a structure that a learned potential relaxed.", "Without a U, the gap in r²SCAN of a compound with moments on an open d shell can be several times too narrow."]}, "run_times": {"this_property": ["Our DFT code, r²SCAN single point, 78 runs (spin-polarised): from 14 s (12 atoms, 128 k-points) to 48 s (24 atoms, 64 k-points) on 16 vCPUs (AMD EPYC), summing to 35 min.", "Our DFT code, PBEsol+U single point, 5 runs (12 atoms, spin-polarised): from 5 s (32 k-points, light settings) to 50 s (200 k-points) on 4 vCPUs (Intel Xeon), summing to 2.5 min.", "Our DFT code, PBEsol+U search for the lowest filling of the orbitals, 2 runs (12 atoms, 20 k-points, spin-polarised, light settings): 5 to 13 s each on 4 vCPUs (Intel Xeon).", "Our DFT code, PBEsol+U relaxation (12 atoms, 48 k-points, spin-polarised, 6 steps): 19 s on 16 vCPUs (Intel Xeon).", "Our DFT code, PBEsol+U single point with band energies, 2 runs (12 atoms, 200 k-points, spin-polarised): 15 s (bands at 20 k-points) and 29 s (bands at 96 k-points) on 16 vCPUs (Intel Xeon).", "Our DFT code, PBEsol+U DFPT permittivity and Born charges with their ground state (12 atoms, 120 k-points, further k-points of its own for the field's response, spin-polarised): 52 s on 16 vCPUs (AMD EPYC).", "phonopy, phonon spectrum and thermal properties from given force constants (6 atoms): 4 s on 4 vCPUs (Intel Xeon).", "phonopy, phonon density of states from given force constants (6 atoms): 2 s on 4 vCPUs (Intel Xeon).", "phonopy, phonon dispersion from given force constants (6 atoms): 2 s on 4 vCPUs (Intel Xeon).", "Together these used 10 vCPU-hours."]}}